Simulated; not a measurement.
{"formula": "LiTlThSe3", "space_group": "Cmcm", "property": "refractive index and optical absorption", "method": {"name": "r²SCAN+rVV10 by independent particles, moved to HSE06's gap, without excitons, local fields, phonons or spin–orbit coupling", "program": "dft", "known_error": "In our tests on 54 crystals with direct gaps over 1.2 eV, it missed the refractive index measured below the gap by 3% on average, while Abbe numbers were about a quarter too high, and absorption near the edge was often only half the measured."}, "notes": ["If p, d or f levels of Tl form a band edge, spin–orbit coupling mixes them, which can brighten a weak or forbidden transition, though not one that parity forbids.", "The onsets share the error of HSE06's gap. In our tests on 150 semiconductors to which it gave 1 to 4 eV, HSE06 missed the measured gap by 0.3 eV on average, and was up to about 1 eV too narrow in ionic ones.", "Coordinates of k are in the reciprocal axes of the conventional cell.", "The remaining notes are on the crystal's structure and ground state.", "The gap in r²SCAN+rVV10 is typically 20 to 30% too narrow, by our tests."], "caution": "Some of these results are doubtful; see the notes after them.", "structure": {"cell": {"a": 4.308, "b": 13.811, "c": 11.199}, "sites": [["Li", "4c", 0, 0.4577, 0.25], ["Tl", "4c", 0, 0.7406, 0.25], ["Th", "4a", 0, 0, 0], ["Se", "4c", 0, 0.0604, 0.25], ["Se", "8f", 0, 0.3661, 0.0555]], "relaxed_in": "r²SCAN+rVV10", "starting_structure": "a calculated one from the Open Quantum Materials Database"}, "values": {"refractive_index_at_long_wavelengths": 2.62, "electronic_permittivity": 6.86, "refractive_index_at_589_nm": 2.85, "refractive_index_at_589_nm_by_polarisation": {"along a": 2.95, "along b": 2.78, "along c": 2.81}, "birefringence_at_long_wavelengths": 0.134, "birefringence_at_589_nm": 0.174, "abbe_number": 8.7, "onset_of_direct_absorption_at_1_per_μm_eV": 3.17, "onset_above_band_gap_eV": 0.56, "onset_of_direct_absorption_at_10_per_μm_eV": 3.39, "direct_absorption_at_589_nm_per_μm": 0, "efficiency_of_an_ideal_solar_cell_0.5_μm_thick_by_direct_absorption_percent": 2.8}, "ground_state": {"method": "r²SCAN+rVV10", "program": "dft", "energy_above_hull_meV_per_atom": 21, "magnetic_order": "none"}, "notes_on_the_results": {"notes": ["Every transition is moved up by 0.27 eV, which makes the least direct gap 2.80 eV, as in HSE06. The band gap in HSE06 is 2.61 eV, and without phonons nothing is absorbed between the two.", "The transition across r²SCAN+rVV10's least direct gap, at a point near k = (0, 0.72, 0), is weak: its Kane energy 2|p|²/m is 0.08 eV, as a mean over polarisations (0.00 along a, 0.23 along b and 0.00 along c). The first transition at that point whose mean Kane energy is 1 eV or more lies 0.62 eV higher.", "Direct absorption that is under 1 per μm, but can still matter in a thick piece, begins at the least direct gap of 2.80 eV.", "The polarisations' onsets lie close together: their spread, from where one reaches 1 per μm to where all do, is 0.02 eV.", "Up to 10 eV, the mean ε₂, smoothed by 0.1 eV, has peaks of 14 at 4.2 eV and 4.4 at 8.4 eV.", "Sunlight (AM1.5G) offers 4.9 mA/cm² above the band gap of 2.61 eV, of which a film 500 nm thick on a mirror, with no reflection at its front, absorbs 1.3 by direct transitions. With only the radiative loss of a perfect absorber with that gap, a film's efficiency would be 2.8%.", "Spin–orbit coupling, which is left out, narrows the least direct gap by 0.06 eV, and may move the onsets by as much. The Abbe number would be lower, with the edge so near to blue light."]}, "run_times": {"this_property": ["HSE06 single point with band energies (12 atoms, 48 k-points, bands at 5 k-points): 40 s on 16 vCPUs (Intel Xeon).", "r²SCAN+rVV10 single point with independent-particle optics (12 atoms, 81 k-points, 160 bands, k·p interpolation between the k-points): 2.1 min on 4 vCPUs (Intel Xeon).", "r²SCAN+rVV10 single point with independent-particle optics (12 atoms, 81 k-points, 1 k-point for the optics, 50 empty bands): 45 s on 4 vCPUs (Intel Xeon).", "Together these used 22 vCPU-minutes."]}}